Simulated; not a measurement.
{"subject": "A step of wet etching: the Si–O bond of Si(OH)₃–OSi(OH)₃, attacked in water by HF₂⁻, with 4 further water molecules", "context": "The cluster is a free molecule that stands for one site of SiO₂, with no lattice to hold it. The etchant is met in buffered and dilute HF. Clusters and etchants are crossed systematically, so this needn't be a workable etch, and one step's rate isn't a film's etch rate.", "cluster_smiles": "O[Si](O)(O)[O:2][Si:1](O)(O)O", "etchant_smiles": "[F-:3].F", "numbered_atoms": "1 is the centre, 2 leaves it, and 3 or an atom like it attacks. Protons on N, O, S and halogens are free to move, so the names are of the starting forms.", "total_charge": -1, "method": {"search": "A learned potential (OrbMol-v2), with a correction for the solvent that we fitted to DFT, searched at random for the complexes, intermediates and saddles, with protons passing directly or by way of the other molecules. It kept only paths on which the named etchant breaks the named bond, though a water may bind the centre too, and which leave the cluster's other bonds whole. So an attack by another of the molecules, on another bond or on a capping group may be faster. Most of that search ran on a quicker network that we taught to copy the potential, which then refined the lowest. All structures are closed shells, so no path by way of radicals, or of the solid's own electrons and holes, was searched.", "structures_and_vibrations": "B3LYP-D4 in PySCF, in a C-PCM continuum of water with SMD's radii (but at least 2 Å for metals), then converged the lowest candidates, followed each saddle downhill to both its ends by relaxations in short steps, and gave the vibrations, by differences of its forces. Its basis is def2-SVP on H to F, and def2-TZVP on heavier atoms without the main groups' f functions, with diffuse functions on N, chalcogens and halogens. Every structure, vibration and energy here is from DFT or beyond. ", "energies": "Final energies are single points by PySCF, in the def2-TZVPD basis with density fitting, in SMD's continuum of water at 25 °C, with SMD18's radii for Br and I and at least 2 Å for each metal. Elements past Kr have def2's scalar-relativistic core potentials, and there is no other relativity, no spin–orbit coupling and no counterpoise correction. The second continuum is C-PCM, with 1.2 times the van der Waals radii (1.32 Å for H, and at least 2.4 Å for metals) and no surface tensions. The values in a vacuum are on the same structures. There most ions with two or more negative charges don't bind their last electrons, which only the basis holds in. CCSD(T) is a composite estimate of its basis limit in a vacuum, with ωB97M-V's solvation energy added: Hartree–Fock in quadruple zeta, MP2's correlation extrapolated from triple and quadruple zeta (both by PySCF), and Psi4's DLPNO-CCSD(T) less its local MP2 in triple zeta, with its normal cut-offs, but for a tight one on pairs and looser ones on triples. The bases are jun-cc-pV(n+d)Z for H, B to F and Al to Cl, cc-pwCVnZ for the d block, and aug-cc-pwCVnZ less its highest diffuse shell for the heavier p block, with core potentials from Cu on. The d block's outer cores and the heavier p block's d shells are correlated, and other cores are frozen. On 14 small reactions of ours, the local approximation was 0.014 eV (0.6% of their mean size) from canonical CCSD(T) on average, and at most 0.04 eV (3%), and bound every complex a little too weakly.", "charges_and_bond_orders": "Charges, Wiberg's bond orders (both in intrinsic atomic orbitals) and frontier levels are ωB97M-V's in SMD. Atoms are numbered by their lines in that point's own structure, and angles are in degrees.", "free_energies": "A free energy adds to each method's energy the zero-point and thermal terms of a rigid rotor and harmonic oscillator, with Grimme's free-rotor entropy for soft modes, at 1 mol/L. Each state is the lowest arrangement that was found for it, with no symmetry number or entropy of conformers, so values are for one bond. Changes of conformer and of hydrogen bonds, the moves of protons away from an intermediate's centre or within the reactants' and products' complexes, and a metal's uptake of water are all taken to be fast.", "barriers_and_rates": "The barrier is the largest rise in free energy along the path, from the separate reactants, their complex, or any intermediate that is reached before that rise's top. B3LYP-D4, with estimated thermal terms, judges which minima off the path are so reached. But where such a minimum seemed deep enough to raise the barrier, and its way in lay within about 30 kJ/mol of that top, ωB97M-V at 25 °C settles it for all methods. Every method's barrier is along the path that is lowest by ωB97M-V, which needn't be its own lowest. Rates are Eyring's, with no tunnelling or recrossing. The continuum is that of pure water at 25 °C at every temperature, which is a rough stand-in for a hot or concentrated bath, and its own entropy is counted in the energy. Bringing molecules together costs a gas's entropy here, so a barrier from the separate reactants probably grows too fast with temperature, by roughly 15 kJ/mol in 100 K, and these rates give no reliable activation energy."}, "known_errors": "These calculations missed their check against measurements, in every method. On 31 measured rates of molecules in water, ωB97M-V's barriers are 13 kJ/mol (17%) off on average, which is over a hundredfold in rate. It orders 49 of 53 clearly different pairs of molecules' rates rightly, but its differences are about as far off as the measured ones are large. Against 19 etch rates of Si, Ge and their compounds, each taken as one site's barrier, it's 27 kJ/mol (30%) off, and orders only 16 of 21 clear pairs rightly, so it doesn't predict selectivities. Its 22 activation energies are 30 kJ/mol (51%) too low on average. No molecule tested an oxidation, fluoride's attack on Si, or any bond of Si or Ge but Si–O, and nothing tested HfO₂, ZrO₂, a low-k film or any III–V compound but AlN. For Si–O bonds, ωB97M-V's barriers are 13 kJ/mol (19%) too high on average for four methylsiloxanes with H₃O⁺ and OH⁻, but 30 (30%) too low against six etch rates of silica. In our own tests, three new searches in place of the one, with an earlier and less thorough way of following them up, moved 102 barriers by 4 kJ/mol (6%) on average, 13 of them by over 10, and by at most 26. Converging and vibrating the structures again in a triple-zeta basis on every atom moved 21 smaller cases' barriers by 1.2 kJ/mol (1.4%) on average, and by at most 4. The forces leave out the grid's response. Adding it, on a finer grid, moved 34 structures' free energies by 0.3 kJ/mol on average (0.4% of a typical barrier), and by at most 3.", "separate_reactants": {"about": "The zero of every level is the cluster alone at 1 mol/L, and the etchant together with its waters at 1 mol/L, each in the continuum. The etchant's waters are arranged as in a further search, for forms with fewer hydrogen bonds, whose softer vibrations lower the free energy. ", "cluster": {"centre": "Si6", "centre's_charge": 1.98, "centre's_neighbours": [{"atoms": "Si6–O5", "group": "O(Si), which leaves", "length_ang": 1.624, "bond_order": 0.7, "charge": -1.03, "hydrogen_bonds_accepted": 0}, {"atoms": "Si6–O7", "group": "OH", "length_ang": 1.631, "bond_order": 0.75, "charge": -0.92, "hydrogen_bonds_accepted": 0, "angle_from_the_leaving_atom": 113}, {"atoms": "Si6–O8", "group": "OH", "length_ang": 1.633, "bond_order": 0.75, "charge": -0.92, "hydrogen_bonds_accepted": 0, "angle_from_the_leaving_atom": 106}, {"atoms": "Si6–O9", "group": "OH", "length_ang": 1.634, "bond_order": 0.76, "charge": -0.92, "hydrogen_bonds_accepted": 0, "angle_from_the_leaving_atom": 110}], "highest_filled_eV": -11.518, "lowest_empty_eV": 0.468}, "etchant_with_its_waters": {"molecules": "HF₂⁻ + 4 H₂O", "highest_filled_eV": -11.241, "imaginary_modes_counted_as_real_per_cm": ["29i", "7i"]}}, "mechanism": "associative: the centre takes a new group, and the bond breaks afterwards", "lowest_path_found": [{"point": "the reactants' complex", "molecules": "Si₂H₆O₇ + HF₂⁻ + 4 H₂O", "free_energy_at_25_C_kJ_per_mol": {"ωB97M-V": -0.8, "PBE0-D3(BJ)": -9.9, "r²SCAN-D4": -15.3, "LC-ωPBE-D3(BJ)": 3.8, "ωB97M-V in C-PCM": -8.6}, "energy_without_thermal_terms_by_ωB97M-V_kJ_per_mol": -87.5, "centre": "Si6", "centre's_charge": 1.95, "centre's_neighbours": [{"atoms": "Si6–O5", "group": "O(Si), which leaves", "length_ang": 1.632, "bond_order": 0.71, "charge": -1.03, "hydrogen_bonds_accepted": 0}, {"atoms": "Si6–O7", "group": "OH", "length_ang": 1.622, "bond_order": 0.79, "charge": -0.95, "hydrogen_bonds_accepted": 0, "angle_from_the_leaving_atom": 109}, {"atoms": "Si6–O8", "group": "OH", "length_ang": 1.63, "bond_order": 0.77, "charge": -0.94, "hydrogen_bonds_accepted": 0, "angle_from_the_leaving_atom": 110}, {"atoms": "Si6–O9", "group": "OH", "length_ang": 1.648, "bond_order": 0.71, "charge": -0.89, "hydrogen_bonds_accepted": 1, "angle_from_the_leaving_atom": 111}]}, {"point": "saddle 1", "what": "Between the two ends of its descents, Si6–F10 forms.", "unstable_mode_per_cm": "182i", "that_mode_mostly_changes": ["Si6–F10"], "free_energy_at_25_C_kJ_per_mol": {"ωB97M-V": 42.1, "PBE0-D3(BJ)": 39.1, "r²SCAN-D4": 28.6, "LC-ωPBE-D3(BJ)": 48.4, "ωB97M-V in C-PCM": 35.2}, "energy_without_thermal_terms_by_ωB97M-V_kJ_per_mol": -54.6, "centre": "Si6", "centre's_charge": 1.92, "centre's_neighbours": [{"atoms": "Si6–O5", "group": "O(Si), which leaves", "length_ang": 1.631, "bond_order": 0.69, "charge": -1.02, "hydrogen_bonds_accepted": 0}, {"atoms": "Si6–O7", "group": "OH", "length_ang": 1.686, "bond_order": 0.64, "charge": -0.89, "hydrogen_bonds_accepted": 1, "angle_from_the_leaving_atom": 97}, {"atoms": "Si6–O8", "group": "OH", "length_ang": 1.659, "bond_order": 0.71, "charge": -0.89, "hydrogen_bonds_accepted": 1, "angle_from_the_leaving_atom": 117}, {"atoms": "Si6–O9", "group": "OH", "length_ang": 1.646, "bond_order": 0.75, "charge": -0.91, "hydrogen_bonds_accepted": 0, "angle_from_the_leaving_atom": 117}, {"atoms": "Si6–F10", "group": "F", "length_ang": 2.211, "bond_order": 0.22, "charge": -0.66, "hydrogen_bonds_accepted": 2, "angle_from_the_leaving_atom": 85}]}, {"point": "intermediate 1", "what": "an adduct", "molecules": "Si₂H₆O₇F⁻ + HF + 4 H₂O", "free_energy_at_25_C_kJ_per_mol": {"ωB97M-V": 20.1, "PBE0-D3(BJ)": 18.8, "r²SCAN-D4": 8.3, "LC-ωPBE-D3(BJ)": 27.1, "ωB97M-V in C-PCM": 13.3}, "energy_without_thermal_terms_by_ωB97M-V_kJ_per_mol": -78.7, "centre": "Si6", "centre's_charge": 1.91, "centre's_neighbours": [{"atoms": "Si6–O5", "group": "O(Si), which leaves", "length_ang": 1.648, "bond_order": 0.67, "charge": -1.03, "hydrogen_bonds_accepted": 0}, {"atoms": "Si6–O7", "group": "OH", "length_ang": 1.808, "bond_order": 0.47, "charge": -0.79, "hydrogen_bonds_accepted": 2, "angle_from_the_leaving_atom": 89}, {"atoms": "Si6–O8", "group": "OH", "length_ang": 1.667, "bond_order": 0.72, "charge": -0.92, "hydrogen_bonds_accepted": 0, "angle_from_the_leaving_atom": 118}, {"atoms": "Si6–O9", "group": "OH", "length_ang": 1.68, "bond_order": 0.69, "charge": -0.89, "hydrogen_bonds_accepted": 1, "angle_from_the_leaving_atom": 120}, {"atoms": "Si6–F10", "group": "F", "length_ang": 1.761, "bond_order": 0.46, "charge": -0.62, "hydrogen_bonds_accepted": 1, "angle_from_the_leaving_atom": 92}]}, {"point": "saddle 2", "what": "Between the two ends of its descents, Si6–O5 breaks and H22 moves from F11 to O5.", "unstable_mode_per_cm": "230i", "that_mode_mostly_changes": ["F11–H22", "O5–H22"], "free_energy_at_25_C_kJ_per_mol": {"ωB97M-V": 34.7, "PBE0-D3(BJ)": 33.5, "r²SCAN-D4": 20.0, "LC-ωPBE-D3(BJ)": 43.2, "ωB97M-V in C-PCM": 28.4}, "energy_without_thermal_terms_by_ωB97M-V_kJ_per_mol": -63.8, "centre": "Si6", "centre's_charge": 1.92, "centre's_neighbours": [{"atoms": "Si6–O5", "group": "OH(Si), which leaves", "length_ang": 1.926, "bond_order": 0.39, "charge": -0.93, "hydrogen_bonds_accepted": 0}, {"atoms": "Si6–O7", "group": "OH", "length_ang": 1.662, "bond_order": 0.73, "charge": -0.91, "hydrogen_bonds_accepted": 0, "angle_from_the_leaving_atom": 89}, {"atoms": "Si6–O8", "group": "OH", "length_ang": 1.663, "bond_order": 0.71, "charge": -0.91, "hydrogen_bonds_accepted": 1, "angle_from_the_leaving_atom": 91}, {"atoms": "Si6–O9", "group": "OH", "length_ang": 1.675, "bond_order": 0.68, "charge": -0.89, "hydrogen_bonds_accepted": 1, "angle_from_the_leaving_atom": 86}, {"atoms": "Si6–F10", "group": "F", "length_ang": 1.694, "bond_order": 0.51, "charge": -0.65, "hydrogen_bonds_accepted": 0, "angle_from_the_leaving_atom": 177}], "other_changing_bonds": [{"atoms": "O5–H22", "length_ang": 1.181, "bond_order": 0.44}, {"atoms": "F11–H22", "length_ang": 1.174, "bond_order": 0.38}]}, {"point": "the products' complex", "molecules": "SiH₄O₄ + SiH₃O₃F + F⁻ + 4 H₂O", "free_energy_at_25_C_kJ_per_mol": {"ωB97M-V": 0.0, "PBE0-D3(BJ)": -9.8, "r²SCAN-D4": -18.7, "LC-ωPBE-D3(BJ)": 6.7, "ωB97M-V in C-PCM": -6.9}, "energy_without_thermal_terms_by_ωB97M-V_kJ_per_mol": -95.2, "centre": "Si6", "centre's_charge": 1.99, "centre's_neighbours": [{"atoms": "Si6–O5", "group": "OH(Si), which leaves", "length_ang": 4.125, "bond_order": 0, "charge": -0.92, "hydrogen_bonds_accepted": 1}, {"atoms": "Si6–O7", "group": "OH", "length_ang": 1.616, "bond_order": 0.8, "charge": -0.95, "hydrogen_bonds_accepted": 0}, {"atoms": "Si6–O8", "group": "OH", "length_ang": 1.614, "bond_order": 0.8, "charge": -0.95, "hydrogen_bonds_accepted": 0}, {"atoms": "Si6–O9", "group": "OH", "length_ang": 1.632, "bond_order": 0.74, "charge": -0.92, "hydrogen_bonds_accepted": 1}, {"atoms": "Si6–F10", "group": "F", "length_ang": 1.614, "bond_order": 0.61, "charge": -0.6, "hydrogen_bonds_accepted": 0}]}], "barrier": {"at_25_C_kJ_per_mol": {"ωB97M-V": 42.8, "PBE0-D3(BJ)": 49.0, "r²SCAN-D4": 43.9, "LC-ωPBE-D3(BJ)": 48.4, "ωB97M-V in C-PCM": 43.8}, "range_over_the_methods_kJ_per_mol": 6.2, "that_range_as_percent_of_ωB97M-V's_barrier": 14, "by_ωB97M-V_it_runs": "from the reactants' complex to saddle 1", "its_parts_by_ωB97M-V_kJ_per_mol": {"energy_in_a_vacuum": -2.8, "the_continuum": 35.8, "zero_point_energy": 5.4, "thermal_enthalpy": -3.3, "minus_T_times_entropy": 7.8}, "the_same_rise_by_the_structures'_B3LYP-D4_kJ_per_mol": 51.2}, "rates": [{"celsius": 25, "barrier_by_ωB97M-V_kJ_per_mol": 42.8, "log10_of_the_rate_per_second_with_1_mol_per_L_of_etchant": {"ωB97M-V": 5.3, "PBE0-D3(BJ)": 4.2, "r²SCAN-D4": 5.1, "LC-ωPBE-D3(BJ)": 4.3, "ωB97M-V in C-PCM": 5.1}, "log10_of_the_dilute_rate_constant_from_the_separate_reactants_by_ωB97M-V_L_per_mol_s": 5.4}, {"celsius": 80, "barrier_by_ωB97M-V_kJ_per_mol": 57.1, "log10_of_the_rate_per_second_with_1_mol_per_L_of_etchant": {"ωB97M-V": 4.4, "PBE0-D3(BJ)": 4.9, "r²SCAN-D4": 6.2, "LC-ωPBE-D3(BJ)": 3.5, "ωB97M-V in C-PCM": 5.4}}], "another_path": {"mechanism": "associative: the centre takes a new group, and the bond breaks afterwards", "points": ["the reactants' complex", "saddle 1", "intermediate 1", {"point": "saddle 3", "what": "Between the two ends of its descents, H22 moves from F11 to O5.", "unstable_mode_per_cm": "124i", "that_mode_mostly_changes": ["O5–H22", "F11–H22"], "free_energy_at_25_C_kJ_per_mol": {"ωB97M-V": 31.7, "PBE0-D3(BJ)": 29.2, "r²SCAN-D4": 16.5, "LC-ωPBE-D3(BJ)": 40.3, "ωB97M-V in C-PCM": 22.2}, "energy_without_thermal_terms_by_ωB97M-V_kJ_per_mol": -69.3, "note": "By ωB97M-V, with the thermal terms, it lies under a neighbouring minimum, and so is no barrier from that side.", "centre": "Si6", "centre's_charge": 1.92, "centre's_neighbours": [{"atoms": "Si6–O5", "group": "OH(Si), which leaves", "length_ang": 1.866, "bond_order": 0.42, "charge": -0.93, "hydrogen_bonds_accepted": 0}, {"atoms": "Si6–O7", "group": "OH", "length_ang": 1.659, "bond_order": 0.73, "charge": -0.92, "hydrogen_bonds_accepted": 0, "angle_from_the_leaving_atom": 91}, {"atoms": "Si6–O8", "group": "OH", "length_ang": 1.68, "bond_order": 0.67, "charge": -0.88, "hydrogen_bonds_accepted": 1, "angle_from_the_leaving_atom": 88}, {"atoms": "Si6–O9", "group": "OH", "length_ang": 1.679, "bond_order": 0.68, "charge": -0.89, "hydrogen_bonds_accepted": 1, "angle_from_the_leaving_atom": 87}, {"atoms": "Si6–F10", "group": "F", "length_ang": 1.707, "bond_order": 0.5, "charge": -0.65, "hydrogen_bonds_accepted": 0, "angle_from_the_leaving_atom": 179}], "other_changing_bonds": [{"atoms": "O5–H22", "length_ang": 1.207, "bond_order": 0.41}, {"atoms": "F11–H22", "length_ang": 1.14, "bond_order": 0.41}]}, {"point": "intermediate 2", "what": "an adduct", "molecules": "Si₂H₇O₇F + F⁻ + 4 H₂O", "free_energy_at_25_C_kJ_per_mol": {"ωB97M-V": 36.6, "PBE0-D3(BJ)": 34.2, "r²SCAN-D4": 21.8, "LC-ωPBE-D3(BJ)": 45.3, "ωB97M-V in C-PCM": 26.6}, "energy_without_thermal_terms_by_ωB97M-V_kJ_per_mol": -69.5, "centre": "Si6", "centre's_charge": 1.93, "centre's_neighbours": [{"atoms": "Si6–O5", "group": "OH(Si), which leaves", "length_ang": 1.937, "bond_order": 0.36, "charge": -0.88, "hydrogen_bonds_accepted": 0}, {"atoms": "Si6–O7", "group": "OH", "length_ang": 1.65, "bond_order": 0.75, "charge": -0.93, "hydrogen_bonds_accepted": 0, "angle_from_the_leaving_atom": 89}, {"atoms": "Si6–O8", "group": "OH", "length_ang": 1.673, "bond_order": 0.68, "charge": -0.88, "hydrogen_bonds_accepted": 1, "angle_from_the_leaving_atom": 86}, {"atoms": "Si6–O9", "group": "OH", "length_ang": 1.673, "bond_order": 0.69, "charge": -0.89, "hydrogen_bonds_accepted": 1, "angle_from_the_leaving_atom": 86}, {"atoms": "Si6–F10", "group": "F", "length_ang": 1.689, "bond_order": 0.52, "charge": -0.64, "hydrogen_bonds_accepted": 0, "angle_from_the_leaving_atom": 179}]}, {"point": "saddle 4", "what": "Between the two ends of its descents, Si6–O5 breaks.", "unstable_mode_per_cm": "121i", "that_mode_mostly_changes": ["O5–Si6"], "free_energy_at_25_C_kJ_per_mol": {"ωB97M-V": 35.0, "PBE0-D3(BJ)": 34.5, "r²SCAN-D4": 23.2, "LC-ωPBE-D3(BJ)": 44.9, "ωB97M-V in C-PCM": 27.1}, "energy_without_thermal_terms_by_ωB97M-V_kJ_per_mol": -60.6, "note": "By ωB97M-V, with the thermal terms, it lies under a neighbouring minimum, and so is no barrier from that side.", "centre": "Si6", "centre's_charge": 1.96, "centre's_neighbours": [{"atoms": "Si6–O5", "group": "OH(Si), which leaves", "length_ang": 2.24, "bond_order": 0.22, "charge": -0.88, "hydrogen_bonds_accepted": 0}, {"atoms": "Si6–O7", "group": "OH", "length_ang": 1.621, "bond_order": 0.8, "charge": -0.93, "hydrogen_bonds_accepted": 0, "angle_from_the_leaving_atom": 86}, {"atoms": "Si6–O8", "group": "OH", "length_ang": 1.656, "bond_order": 0.71, "charge": -0.88, "hydrogen_bonds_accepted": 1, "angle_from_the_leaving_atom": 81}, {"atoms": "Si6–O9", "group": "OH", "length_ang": 1.655, "bond_order": 0.7, "charge": -0.88, "hydrogen_bonds_accepted": 1, "angle_from_the_leaving_atom": 82}, {"atoms": "Si6–F10", "group": "F", "length_ang": 1.657, "bond_order": 0.56, "charge": -0.62, "hydrogen_bonds_accepted": 0, "angle_from_the_leaving_atom": 177}], "other_imaginary_modes_counted_as_real_per_cm": ["4i"]}, "the products' complex"], "barrier_at_25_C_kJ_per_mol": {"ωB97M-V": 42.8, "PBE0-D3(BJ)": 49.0, "r²SCAN-D4": 43.9, "LC-ωPBE-D3(BJ)": 48.4, "ωB97M-V in C-PCM": 43.8}}, "net_reaction": {"about": "That bond's reaction with the neutral reagent, between separate molecules in the continuum with no explicit water, each at 1 mol/L but for water, which is pure. Against eight measured equilibria, ωB97M-V's net reactions are 28 kJ/mol (109%) too favourable for the four in which HF replaces a borate's OH, and 6 (47%) off on average for the rest. Against the NBS tables (Wagman et al., J. Phys. Chem. Ref. Data 11, Suppl. 2, 1982), ωB97M-V in SMD hydrates a lone HF 14 kJ/mol (43%) too weakly, and a water 4 kJ/mol (16%) too strongly, which by itself makes the side with HF too high.", "smiles": "F + O[Si](O)(O)O[Si](O)(O)O >> O[Si](O)(O)F + O[Si](O)(O)O", "free_energy_at_25_C_kJ_per_mol": {"ωB97M-V": -34.1, "PBE0-D3(BJ)": -32.7, "r²SCAN-D4": -37.0, "LC-ωPBE-D3(BJ)": -31.2, "CCSD(T)": -33.4, "ωB97M-V in C-PCM": -30.8}, "energy_without_thermal_terms_by_ωB97M-V_kJ_per_mol": -21.6}, "starts_in_the_search": 9848, "series": ["Si–OSi(OH)₃, with OH or F on the centre, in which what changes is the number of F groups on the centre", "Si(OH)–OSi(OH)₃, with OH or OSi(OH)₃ on the centre, in which what changes is the number of OSi(OH)₃ groups on the centre", "Si(OH)₃ bound to another Si through O, in which what changes is the group that leaves", "Si(OH)₃ bound to a glass's dopant through O, in which what changes is the group that leaves", "Si–OSi(OH)₃, with OH or CH₃ on the centre, in which what changes is the number of CH₃ groups on the centre", "M(OH)₃–OM(OH)₃, in which what changes is the element M", "M(OH)₃–OSi(OH)₃, in which what changes is the element M", "Si(OH)₃–OSi(OH)₃ with each etchant"], "structures_ang": {"the separate cluster": ["O -1.557 0.473 2.389", "Si -0.546 -0.387 1.442", "O -1.241 -1.705 0.764", "O 0.661 -0.760 2.476", "O -0.027 0.503 0.187", "Si 0.542 0.548 -1.333", "O -0.601 0.223 -2.450", "O 1.672 -0.627 -1.416", "O 1.112 2.045 -1.658", "H -2.380 0.815 2.008", "H -1.608 -2.391 1.341", "H 1.400 -1.299 2.157", "H -1.300 0.872 -2.620", "H 2.145 -0.771 -2.250", "H 1.728 2.463 -1.038"], "the reactants' complex": ["O -0.239 2.102 1.559", "Si -1.140 1.438 0.375", "O -1.767 2.701 -0.437", "O -2.356 0.506 0.949", "O -0.187 0.517 -0.589", "Si -0.099 -0.599 -1.776", "O 1.441 -1.082 -1.941", "O -1.167 -1.794 -1.482", "O -0.584 0.029 -3.221", "F 0.824 -1.798 2.329", "F 1.165 0.364 2.994", "O -2.620 1.973 -2.909", "O -1.557 -2.089 1.184", "O 3.304 0.922 1.385", "O 2.733 -1.572 0.316", "H 0.266 1.486 2.140", "H -2.128 2.510 -1.342", "H -2.158 -0.448 1.115", "H 1.955 -1.279 -1.102", "H -1.348 -2.011 -0.533", "H 0.086 0.446 -3.784", "H 0.977 -0.732 2.670", "H -2.518 2.677 -3.569", "H -1.942 1.302 -3.146", "H -0.689 -2.064 1.658", "H -2.076 -2.797 1.594", "H 2.591 0.812 2.051", "H 4.122 0.985 1.900", "H 2.052 -1.810 0.979", "H 3.058 -0.695 0.632"], "saddle 1": ["O -1.583 -2.418 0.713", "Si -0.215 -1.601 0.408", "O 0.107 -1.674 -1.193", "O 1.027 -2.244 1.285", "O -0.316 -0.075 0.935", "Si -0.271 1.536 0.688", "O 1.177 1.830 1.499", "O 0.180 2.047 -0.825", "O -1.277 2.470 1.596", "F -2.175 1.213 -0.389", "F 4.098 -0.140 -0.386", "O 2.908 -0.214 1.685", "O 1.891 0.125 -2.019", "O -1.972 -0.254 -2.629", "O -3.640 -0.723 0.567", "H -2.423 -1.880 0.651", "H 0.832 -1.074 -1.535", "H 1.376 -3.115 1.041", "H 2.298 0.575 1.672", "H -0.556 2.038 -1.458", "H -2.184 2.467 1.250", "H 1.514 2.736 1.499", "H 2.312 -0.997 1.641", "H 3.592 -0.178 0.528", "H 1.418 0.906 -1.660", "H 2.716 0.061 -1.493", "H -1.284 -0.868 -2.309", "H -2.106 0.338 -1.852", "H -3.139 0.055 0.197", "H -4.303 -0.942 -0.105"], "intermediate 1": ["O -2.065 -2.143 0.402", "Si -0.543 -1.582 0.208", "O 0.136 -2.329 -1.077", "O 0.345 -1.943 1.538", "O -0.579 0.027 0.010", "Si -0.227 1.348 -0.911", "O 1.120 1.759 0.223", "O -0.974 2.793 -0.544", "O 0.898 1.232 -2.153", "F -1.513 0.957 -2.049", "F 0.581 2.035 2.519", "O -0.072 -0.342 3.644", "O 2.462 -1.101 -1.811", "O -3.568 -0.712 -1.367", "O 2.786 -0.447 0.896", "H -2.720 -1.722 -0.211", "H 1.002 -1.966 -1.399", "H 0.160 -1.402 2.355", "H 1.658 2.514 -0.060", "H -1.803 2.935 -1.024", "H 0.494 1.090 -3.023", "H 0.815 1.924 1.488", "H -1.005 -0.301 3.902", "H 0.130 0.545 3.268", "H 2.029 -0.250 -2.043", "H 2.770 -0.946 -0.889", "H -3.829 -1.200 -2.162", "H -2.872 -0.087 -1.668", "H 2.283 0.373 0.698", "H 2.104 -1.056 1.241"], "saddle 2": ["O 3.058 0.841 0.218", "Si 1.637 0.527 -0.530", "O 2.038 0.065 -2.033", "O 0.658 1.837 -0.634", "O 0.838 -0.687 0.277", "Si 0.402 -0.854 2.145", "O 0.788 -2.468 2.050", "O -1.148 -0.326 1.855", "O 1.574 0.315 2.401", "F 0.092 -1.000 3.804", "F -0.299 -2.193 -1.133", "O -0.988 2.436 1.406", "O -2.398 -0.645 -0.581", "O -1.567 1.337 -2.359", "O -0.083 -0.747 -3.485", "H 2.937 0.779 1.188", "H 1.310 -0.189 -2.662", "H 0.102 2.101 0.150", "H 1.148 -2.768 1.205", "H -1.539 -0.414 0.955", "H 1.684 0.565 3.329", "H 0.282 -1.457 -0.426", "H -1.132 1.517 1.728", "H -0.565 2.899 2.145", "H -3.275 -1.050 -0.503", "H -1.795 -1.358 -0.892", "H -2.010 0.707 -1.748", "H -0.800 1.650 -1.836", "H -0.679 0.001 -3.240", "H -0.267 -1.421 -2.798"], "the products' complex": ["O 1.232 1.523 -1.459", "Si 0.107 2.155 -0.446", "O -0.415 3.638 -0.906", "O 0.784 2.327 1.032", "O -1.231 1.223 -0.434", "Si 0.893 -1.435 1.898", "O 0.547 -2.162 0.498", "O -0.356 -1.070 2.854", "O 1.839 -0.117 1.713", "F 1.742 -2.535 2.720", "F -1.097 -1.220 -1.220", "O -3.257 -1.895 0.169", "O -2.453 0.163 1.848", "O 3.400 0.204 -0.390", "O 0.431 -0.344 -3.171", "H 0.933 0.896 -2.180", "H 0.200 4.384 -0.846", "H 1.177 1.509 1.416", "H -0.090 -1.774 -0.173", "H -1.153 -0.577 2.487", "H 2.501 -0.099 0.959", "H -1.184 0.279 -0.768", "H -3.101 -2.769 0.556", "H -2.468 -1.723 -0.404", "H -2.858 -0.583 1.343", "H -2.058 0.716 1.139", "H 3.556 -0.596 -0.915", "H 2.693 0.696 -0.872", "H -0.116 -0.044 -3.913", "H -0.199 -0.771 -2.535"], "saddle 3": ["O 2.737 1.166 0.385", "Si 1.483 0.609 -0.497", "O 2.045 -0.046 -1.876", "O 0.455 1.820 -0.884", "O 0.685 -0.536 0.404", "Si 0.806 -1.009 2.205", "O -0.061 -2.397 1.930", "O 0.010 0.426 2.563", "O 2.475 -0.977 2.023", "F 0.941 -1.410 3.859", "F -0.843 -1.896 -0.742", "O -1.548 1.845 0.899", "O -2.834 0.067 -0.851", "O -1.424 1.233 -2.972", "O 0.012 -1.117 -3.310", "H 2.997 0.525 1.083", "H 1.371 -0.446 -2.491", "H -0.284 1.988 -0.240", "H -0.416 -2.547 1.039", "H -0.124 0.569 3.512", "H 2.957 -1.155 2.845", "H -0.098 -1.209 -0.219", "H -1.052 1.351 1.603", "H -1.912 2.637 1.322", "H -2.238 -0.707 -0.797", "H -2.477 0.691 -0.181", "H -2.047 0.848 -2.311", "H -0.711 1.588 -2.402", "H -0.544 -0.300 -3.341", "H -0.363 -1.612 -2.555"], "intermediate 2": ["O 2.720 1.194 0.401", "Si 1.492 0.668 -0.529", "O 2.062 0.003 -1.895", "O 0.468 1.879 -0.912", "O 0.668 -0.483 0.362", "Si 0.779 -1.038 2.214", "O -0.108 -2.379 1.842", "O 0.008 0.403 2.572", "O 2.437 -0.998 1.991", "F 0.908 -1.496 3.835", "F -0.887 -1.934 -0.740", "O -1.513 1.867 0.888", "O -2.787 0.017 -0.823", "O -1.449 1.195 -2.972", "O 0.017 -1.169 -3.198", "H 2.974 0.531 1.081", "H 1.384 -0.441 -2.481", "H -0.269 2.042 -0.262", "H -0.476 -2.460 0.939", "H -0.136 0.547 3.519", "H 2.944 -1.200 2.791", "H -0.022 -1.089 -0.184", "H -1.031 1.368 1.596", "H -1.893 2.650 1.313", "H -2.171 -0.748 -0.769", "H -2.438 0.657 -0.166", "H -2.042 0.803 -2.287", "H -0.735 1.587 -2.431", "H -0.541 -0.361 -3.289", "H -0.360 -1.612 -2.405"], "saddle 4": ["O -0.018 2.293 -1.156", "Si 1.234 1.375 -0.656", "O 2.313 2.185 0.259", "O 2.030 0.823 -1.967", "O 0.648 0.138 0.288", "Si 0.555 -0.276 2.488", "O 0.901 -1.808 2.089", "O -0.983 0.292 2.260", "O 1.773 0.845 2.502", "F 0.464 -0.513 4.125", "F -0.799 -1.351 -1.180", "O 1.083 -2.984 -0.335", "O -3.130 -0.159 -1.296", "O -2.203 1.873 0.316", "O 0.338 -0.673 -3.457", "H -0.857 2.225 -0.615", "H 2.300 1.866 1.192", "H 1.473 0.330 -2.627", "H 1.019 -2.139 1.161", "H -1.536 0.273 3.058", "H 2.101 1.086 3.382", "H 0.017 -0.466 -0.217", "H 0.363 -2.465 -0.771", "H 1.886 -2.767 -0.832", "H -2.284 -0.678 -1.257", "H -3.800 -0.734 -0.895", "H -1.783 1.355 1.038", "H -2.638 1.183 -0.243", "H -0.286 -0.156 -3.989", "H -0.180 -0.973 -2.665"]}, "run_times": ["search by a learned potential (OrbMol-v2) plus a model of solvation (30 atoms): 640 s on 32 vCPUs (AMD EPYC).", "convergence of saddles, with the descents to their ends, by B3LYP-D4 in C-PCM water, in PySCF, 4 runs (30 atoms): 646 to 907 s each on 16 vCPUs (AMD EPYC).", "relaxation of the lowest candidates by B3LYP-D4 in C-PCM water, in PySCF, 4 runs (30 atoms): 511 to 701 s each on 16 vCPUs (AMD EPYC, Intel Xeon).", "vibrations by B3LYP-D4 in C-PCM water, in PySCF, 8 runs (30 atoms): 668 to 1,014 s each on 32 vCPUs (AMD EPYC, Intel Xeon).", "search by a learned potential (OrbMol-v2) plus a model of solvation, 2 runs (15 atoms): 152 to 422 s each on 16 vCPUs (AMD EPYC).", "relaxation of the lowest candidates by B3LYP-D4 in C-PCM water, in PySCF (15 atoms): 308 s on 8 vCPUs (Intel Xeon).", "vibrations by B3LYP-D4 in C-PCM water, in PySCF (15 atoms): 172 s on 16 vCPUs (AMD EPYC).", "relaxation of the lowest candidates by B3LYP-D4 in C-PCM water, in PySCF, 4 runs (2 to 15 atoms): 12 to 178 s each on 4 vCPUs (AMD EPYC, Intel Xeon).", "vibrations by B3LYP-D4 in C-PCM water, in PySCF, 4 runs (2 to 15 atoms): 7 to 337 s each on 4 vCPUs (AMD EPYC).", "search by a learned potential (OrbMol-v2) plus a model of solvation, 3 runs (2 to 9 atoms): 11 to 208 s each on 4 vCPUs (AMD EPYC).", "def2-TZVPD single points in PySCF, in four functionals in SMD water, and in ωB97M-V also in C-PCM and a vacuum, 8 runs (30 atoms): 760 to 1,193 s each on 8 vCPUs (AMD EPYC, Intel Xeon).", "def2-TZVPD single points in PySCF, in four functionals in SMD water, and in ωB97M-V also in C-PCM and a vacuum, 5 runs (2 to 15 atoms): 11 to 320 s each on 4 vCPUs (AMD EPYC, Intel Xeon)."]}